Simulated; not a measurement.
{"material": "amorphous Al₀.₇Mg₀.₃O₁.₃₅ on GaN", "family": "amorphous insulators on GaN and silicon carbide", "design": {"channel": "GaN", "host": "Al", "guest": "Mg", "share": 0.3, "nitrogen": 0}, "what": "one periodic stack of amorphous Al₀.₇Mg₀.₃O₁.₃₅ and GaN(0001), with two interfaces", "formula": "Al40Ga120Mg17H18N120O86", "method": "Quenched from the melt with the learned potential PET-MAD, and partly relaxed in r²SCAN with the channel's inner planes held. The barriers use this stack's line-up, HSE06 edges for the channel, and dielectric-dependent PBE0 edges for the vibrating glass. The channel is two mirrored halves, whose backs are capped with hydrogen and face each other across a gap.", "check_against_measurements": {"summary": "Barriers for holes were compared with 18 photoemission values from three groups, mostly of simple oxides on GaN. A change of insulator within one group's values was 0.63 eV off, against 1.03 eV for predicting no change, but among the metal oxides alone it was hardly better than predicting no change. Barriers for electrons failed the same check (1.6 eV off, no better than no change), and oxynitrides, the interface's own dipole and the other properties are unchecked.", "properties": {"barrier for holes": {"bar": "missed, with an error in a change of 0.63 eV, where 0.5 was allowed and predicting no change gives 1.03", "least_change_taken_as_resolved": "0.65 eV"}}, "failed": {"barrier for electrons": "an error in a change of 1.63 eV, against a bar of 0.50 and 1.60 for predicting no change"}}, "known_limit": "Against 12 measured cases on GaN and SiC, ten of this method's conduction edges were within about 0.8 eV, as often high as low. MgO's was about 3 eV too low, and that of an oxide of Al and Ti 1.5 eV too high. So a change in the barrier for electrons between insulators was no better than predicting none.", "caveats": ["By our own rule, a cell is partly crystallised if its cations' strongest Bragg peak is over half a perfect crystal's. Glassy ones have 0.15 to 0.4 of it, and some lie between.", "The hybrid's gaps of these glasses can miss those of real films by about 2 eV either way. Silica's is 9.9 eV against a measured 8.9 (Afanas'ev and Stesmans, 2000), and MgO's barriers on GaN are 2.3 eV for holes and 0.1 for electrons, against a measured 1.2 and 2.8 (Supardan and colleagues, 2019)."], "against_photoemission": "This very pair wasn't compared. In the check's Al₂O₃ on GaN, the insulator's conduction edge over the channel's valence edge is 0.13 eV above the median of 3 series of measurements (whose values span 0.8 eV), and the barrier for holes is within 0.1 eV of the median of 2 series of measurements (whose values span 0.8 eV). This design may miss by another amount.", "quench_ps": 13.8, "partly_crystallised": false, "strongest_bragg_peak_of_the_cations": 0.261, "barriers_ev": {"electrons": 1.916, "holes": 1.889}, "r2scan_gap_at_one_k_point_ev": 2.148, "largest_force_left_ev_angstrom": 0.017, "structure_from_learned_potential": {"lattice_angstrom": [[9.567, 5.524, 0.0], [-9.567, 5.524, 0.0], [0.0, 0.0, 45.837]], "sites_fractional": [["Ga", 0.9977, 0.5023, 0.6129], ["Ga", 0.1732, 0.8372, 0.6122], ["Ga", 0.0077, 0.0054, 0.6124], ["Ga", 0.1695, 0.3323, 0.6127], ["Ga", 0.3314, 0.6631, 0.6105], ["Ga", 0.3355, 0.1702, 0.6107], ["Ga", 0.5034, 0.5039, 0.6117], ["Ga", 0.6746, 0.8355, 0.6108], ["Ga", 0.5021, 0.0067, 0.6099], ["Ga", 0.6703, 0.3402, 0.6119], ["Ga", 0.8362, 0.6689, 0.6122], ["Ga", 0.8369, 0.1688, 0.6119], ["N", 0.1681, 0.6683, 0.5983], ["N", 0.3342, 0.0037, 0.5969], ["N", 0.1698, 0.1695, 0.5973], ["N", 0.3349, 0.4997, 0.5978], ["N", 0.5022, 0.8342, 0.599], ["N", 0.5021, 0.3371, 0.5981], ["N", 0.6698, 0.6673, 0.5976], ["N", 0.8393, 0.0022, 0.5978], ["N", 0.6704, 0.1725, 0.5978], ["N", 0.8349, 0.504, 0.5973], ["N", 0.0043, 0.8356, 0.599], ["N", 0.0055, 0.3385, 0.5991], ["Ga", 0.1663, 0.6667, 0.5555], ["Ga", 0.3329, 0.0002, 0.5548], ["Ga", 0.1668, 0.167, 0.5551], ["Ga", 0.3334, 0.4994, 0.5552], ["Ga", 0.5003, 0.8332, 0.5556], ["Ga", 0.5006, 0.3339, 0.5554], ["Ga", 0.6672, 0.6664, 0.5552], ["Ga", 0.8346, 0.0006, 0.5554], ["Ga", 0.6677, 0.1681, 0.5553], ["Ga", 0.8336, 0.5006, 0.5552], ["Ga", 0.0005, 0.8337, 0.5559], ["Ga", 0.0011, 0.3344, 0.556], ["N", 0.0, 0.5, 0.5415], ["N", 0.1667, 0.8333, 0.5415], ["N", 0.0, 0.0, 0.5415], ["N", 0.1667, 0.3333, 0.5415], ["N", 0.3333, 0.6667, 0.5415], ["N", 0.3333, 0.1667, 0.5415], ["N", 0.5, 0.5, 0.5415], ["N", 0.6667, 0.8333, 0.5415], ["N", 0.5, 0.0, 0.5415], ["N", 0.6667, 0.3333, 0.5415], ["N", 0.8333, 0.6667, 0.5415], ["N", 0.8333, 0.1667, 0.5415], ["Ga", 0.0, 0.5, 0.4988], ["Ga", 0.1667, 0.8333, 0.4988], ["Ga", 0.0, 0.0, 0.4988], ["Ga", 0.1667, 0.3333, 0.4988], ["Ga", 0.3333, 0.6667, 0.4988], ["Ga", 0.3333, 0.1667, 0.4988], ["Ga", 0.5, 0.5, 0.4988], ["Ga", 0.6667, 0.8333, 0.4988], ["Ga", 0.5, 0.0, 0.4988], ["Ga", 0.6667, 0.3333, 0.4988], ["Ga", 0.8333, 0.6667, 0.4988], ["Ga", 0.8333, 0.1667, 0.4988], ["N", 0.1667, 0.6667, 0.4848], ["N", 0.3333, 1.0, 0.4848], ["N", 0.1667, 0.1667, 0.4848], ["N", 0.3333, 0.5, 0.4848], ["N", 0.5, 0.8333, 0.4848], ["N", 0.5, 0.3333, 0.4848], ["N", 0.6667, 0.6667, 0.4848], ["N", 0.8333, 1.0, 0.4848], ["N", 0.6667, 0.1667, 0.4848], ["N", 0.8333, 0.5, 0.4848], ["N", 0.0, 0.8333, 0.4848], ["N", 1.0, 0.3333, 0.4848], ["Ga", 0.1667, 0.6667, 0.4421], ["Ga", 0.3333, 1.0, 0.4421], ["Ga", 0.1667, 0.1667, 0.4421], ["Ga", 0.3333, 0.5, 0.4421], ["Ga", 0.5, 0.8333, 0.4421], ["Ga", 0.5, 0.3333, 0.4421], ["Ga", 0.6667, 0.6667, 0.4421], ["Ga", 0.8333, 1.0, 0.4421], ["Ga", 0.6667, 0.1667, 0.4421], ["Ga", 0.8333, 0.5, 0.4421], ["Ga", 0.0, 0.8333, 0.4421], ["Ga", 1.0, 0.3333, 0.4421], ["N", 0.0, 0.5, 0.4282], ["N", 0.1667, 0.8333, 0.4282], ["N", 0.0, 0.0, 0.4282], ["N", 0.1667, 0.3333, 0.4282], ["N", 0.3333, 0.6667, 0.4282], ["N", 0.3333, 0.1667, 0.4282], ["N", 0.5, 0.5, 0.4282], ["N", 0.6667, 0.8333, 0.4282], ["N", 0.5, 0.0, 0.4282], ["N", 0.6667, 0.3333, 0.4282], ["N", 0.8333, 0.6667, 0.4282], ["N", 0.8333, 0.1667, 0.4282], ["Ga", 0.0, 0.5, 0.3855], ["Ga", 0.1667, 0.8333, 0.3855], ["Ga", 0.0, 0.0, 0.3855], ["Ga", 0.1667, 0.3333, 0.3855], ["Ga", 0.3333, 0.6667, 0.3855], ["Ga", 0.3333, 0.1667, 0.3855], ["Ga", 0.5, 0.5, 0.3855], ["Ga", 0.6667, 0.8333, 0.3855], ["Ga", 0.5, 0.0, 0.3855], ["Ga", 0.6667, 0.3333, 0.3855], ["Ga", 0.8333, 0.6667, 0.3855], ["Ga", 0.8333, 0.1667, 0.3855], ["N", 0.1667, 0.6667, 0.3715], ["N", 0.3333, 1.0, 0.3715], ["N", 0.1667, 0.1667, 0.3715], ["N", 0.3333, 0.5, 0.3715], ["N", 0.5, 0.8333, 0.3715], ["N", 0.5, 0.3333, 0.3715], ["N", 0.6667, 0.6667, 0.3715], ["N", 0.8333, 1.0, 0.3715], ["N", 0.6667, 0.1667, 0.3715], ["N", 0.8333, 0.5, 0.3715], ["N", 0.0, 0.8333, 0.3715], ["N", 1.0, 0.3333, 0.3715], ["H", 0.3333, 1.0, 0.3493], ["H", 0.1667, 0.1667, 0.3493], ["H", 0.3333, 0.5, 0.3493], ["H", 0.5, 0.8333, 0.3493], ["H", 0.6667, 0.6667, 0.3493], ["H", 0.6667, 0.1667, 0.3493], ["H", 0.8333, 0.5, 0.3493], ["H", 0.0, 0.8333, 0.3493], ["H", 1.0, 0.3333, 0.3493], ["Ga", 0.0039, 0.5022, 0.9993], ["Ga", 0.1717, 0.8357, 0.0012], ["Ga", 0.0024, 0.0051, 0.0006], ["Ga", 0.1638, 0.3351, 0.9991], ["Ga", 0.3389, 0.6707, 0.0006], ["Ga", 0.3328, 0.1646, 0.9982], ["Ga", 0.5017, 0.4976, 0.0004], ["Ga", 0.6725, 0.8342, 0.0008], ["Ga", 0.5031, 0.9985, 0.0009], ["Ga", 0.6668, 0.3314, 0.0019], ["Ga", 0.8402, 0.6704, 0.0011], ["Ga", 0.831, 0.1663, 0.0014], ["N", 0.1705, 0.6679, 0.0146], ["N", 0.3371, 0.0023, 0.0137], ["N", 0.1697, 0.1708, 0.0133], ["N", 0.3345, 0.5, 0.013], ["N", 0.506, 0.8345, 0.0147], ["N", 0.4985, 0.3304, 0.0139], ["N", 0.6693, 0.6638, 0.0142], ["N", 0.8347, 0.0018, 0.0151], ["N", 0.6654, 0.1659, 0.0151], ["N", 0.8353, 0.5002, 0.0134], ["N", 0.0058, 0.8387, 0.0145], ["N", 0.9989, 0.3347, 0.014], ["Ga", 0.1672, 0.6666, 0.0568], ["Ga", 0.334, 0.0009, 0.0565], ["Ga", 0.1674, 0.1675, 0.0562], ["Ga", 0.3333, 0.4998, 0.0563], ["Ga", 0.5009, 0.8335, 0.057], ["Ga", 0.4992, 0.3326, 0.0566], ["Ga", 0.6669, 0.6661, 0.0568], ["Ga", 0.8335, 0.0001, 0.0571], ["Ga", 0.6665, 0.1663, 0.0573], ["Ga", 0.8341, 0.5002, 0.0566], ["Ga", 0.0011, 0.8345, 0.057], ["Ga", 0.0002, 0.3338, 0.0566], ["N", 0.0, 0.5, 0.0706], ["N", 0.1667, 0.8333, 0.0706], ["N", 0.0, 0.0, 0.0706], ["N", 0.1667, 0.3333, 0.0706], ["N", 0.3333, 0.6667, 0.0706], ["N", 0.3333, 0.1667, 0.0706], ["N", 0.5, 0.5, 0.0706], ["N", 0.6667, 0.8333, 0.0706], ["N", 0.5, 0.0, 0.0706], ["N", 0.6667, 0.3333, 0.0706], ["N", 0.8333, 0.6667, 0.0706], ["N", 0.8333, 0.1667, 0.0706], ["Ga", 0.0, 0.5, 0.1133], ["Ga", 0.1667, 0.8333, 0.1133], ["Ga", 0.0, 0.0, 0.1133], ["Ga", 0.1667, 0.3333, 0.1133], ["Ga", 0.3333, 0.6667, 0.1133], ["Ga", 0.3333, 0.1667, 0.1133], ["Ga", 0.5, 0.5, 0.1133], ["Ga", 0.6667, 0.8333, 0.1133], ["Ga", 0.5, 0.0, 0.1133], ["Ga", 0.6667, 0.3333, 0.1133], ["Ga", 0.8333, 0.6667, 0.1133], ["Ga", 0.8333, 0.1667, 0.1133], ["N", 0.1667, 0.6667, 0.1273], ["N", 0.3333, 1.0, 0.1273], ["N", 0.1667, 0.1667, 0.1273], ["N", 0.3333, 0.5, 0.1273], ["N", 0.5, 0.8333, 0.1273], ["N", 0.5, 0.3333, 0.1273], ["N", 0.6667, 0.6667, 0.1273], ["N", 0.8333, 1.0, 0.1273], ["N", 0.6667, 0.1667, 0.1273], ["N", 0.8333, 0.5, 0.1273], ["N", 0.0, 0.8333, 0.1273], ["N", 1.0, 0.3333, 0.1273], ["Ga", 0.1667, 0.6667, 0.17], ["Ga", 0.3333, 1.0, 0.17], ["Ga", 0.1667, 0.1667, 0.17], ["Ga", 0.3333, 0.5, 0.17], ["Ga", 0.5, 0.8333, 0.17], ["Ga", 0.5, 0.3333, 0.17], ["Ga", 0.6667, 0.6667, 0.17], ["Ga", 0.8333, 1.0, 0.17], ["Ga", 0.6667, 0.1667, 0.17], ["Ga", 0.8333, 0.5, 0.17], ["Ga", 0.0, 0.8333, 0.17], ["Ga", 1.0, 0.3333, 0.17], ["N", 0.0, 0.5, 0.1839], ["N", 0.1667, 0.8333, 0.1839], ["N", 0.0, 0.0, 0.1839], ["N", 0.1667, 0.3333, 0.1839], ["N", 0.3333, 0.6667, 0.1839], ["N", 0.3333, 0.1667, 0.1839], ["N", 0.5, 0.5, 0.1839], ["N", 0.6667, 0.8333, 0.1839], ["N", 0.5, 0.0, 0.1839], ["N", 0.6667, 0.3333, 0.1839], ["N", 0.8333, 0.6667, 0.1839], ["N", 0.8333, 0.1667, 0.1839], ["Ga", 0.0, 0.5, 0.2266], ["Ga", 0.1667, 0.8333, 0.2266], ["Ga", 0.0, 0.0, 0.2266], ["Ga", 0.1667, 0.3333, 0.2266], ["Ga", 0.3333, 0.6667, 0.2266], ["Ga", 0.3333, 0.1667, 0.2266], ["Ga", 0.5, 0.5, 0.2266], ["Ga", 0.6667, 0.8333, 0.2266], ["Ga", 0.5, 0.0, 0.2266], ["Ga", 0.6667, 0.3333, 0.2266], ["Ga", 0.8333, 0.6667, 0.2266], ["Ga", 0.8333, 0.1667, 0.2266], ["N", 0.1667, 0.6667, 0.2406], ["N", 0.3333, 1.0, 0.2406], ["N", 0.1667, 0.1667, 0.2406], ["N", 0.3333, 0.5, 0.2406], ["N", 0.5, 0.8333, 0.2406], ["N", 0.5, 0.3333, 0.2406], ["N", 0.6667, 0.6667, 0.2406], ["N", 0.8333, 1.0, 0.2406], ["N", 0.6667, 0.1667, 0.2406], ["N", 0.8333, 0.5, 0.2406], ["N", 0.0, 0.8333, 0.2406], ["N", 1.0, 0.3333, 0.2406], ["H", 0.3333, 1.0, 0.2629], ["H", 0.1667, 0.1667, 0.2629], ["H", 0.3333, 0.5, 0.2629], ["H", 0.5, 0.8333, 0.2629], ["H", 0.6667, 0.6667, 0.2629], ["H", 0.6667, 0.1667, 0.2629], ["H", 0.8333, 0.5, 0.2629], ["H", 0.0, 0.8333, 0.2629], ["H", 1.0, 0.3333, 0.2629], ["O", 0.3207, 0.1661, 0.9581], ["O", 0.0072, 0.3222, 0.7361], ["Mg", 0.6098, 0.2853, 0.882], ["O", 0.5, 0.5133, 0.653], ["O", 0.2005, 0.5327, 0.7658], ["O", 0.4443, 0.7165, 0.7519], ["Al", 0.8317, 0.621, 0.7901], ["Al", 0.536, 0.0091, 0.7125], ["Al", 0.8351, 0.6696, 0.8989], ["O", 0.6895, 0.8103, 0.9614], ["O", 0.8117, 0.4708, 0.8091], ["O", 0.7806, 0.2752, 0.7565], ["O", 0.9923, 0.6758, 0.6979], ["Al", 0.3598, 0.5241, 0.7662], ["Mg", 0.1731, 0.5204, 0.9359], ["O", 0.8862, 0.7061, 0.9608], ["Mg", 0.5156, 0.3535, 0.6741], ["Al", 0.3423, 0.8459, 0.9417], ["O", 0.5074, 0.9951, 0.9598], ["Al", 0.2083, 0.6995, 0.7685], ["O", 0.5556, 0.0064, 0.7511], ["O", 0.4652, 0.2965, 0.9126], ["Al", 0.8334, 0.1825, 0.7326], ["O", 0.7175, 0.0915, 0.7028], ["O", 0.1855, 0.8278, 0.9603], ["Al", 0.403, 0.2992, 0.7383], ["O", 0.2654, 0.7742, 0.8015], ["O", 0.6787, 0.5186, 0.9121], ["Mg", 0.726, 0.2277, 0.6727], ["O", 0.7896, 0.3598, 0.858], ["Mg", 0.148, 0.669, 0.6723], ["O", 0.81, 0.6277, 0.8613], ["O", 0.2117, 0.3298, 0.6526], ["Mg", 0.6214, 0.9921, 0.8314], ["Mg", 0.3459, 0.4131, 0.8324], ["O", 0.0111, 0.5852, 0.7629], ["Al", 0.8411, 0.5257, 0.6756], ["O", 0.3255, 0.6434, 0.6525], ["Al", 0.6944, 0.7006, 0.6743], ["O", 0.8064, 0.1632, 0.9615], ["Mg", 0.9625, 0.1635, 0.9418], ["O", 0.7041, 0.7731, 0.7504], ["Al", 0.4858, 0.7186, 0.8709], ["O", 0.9838, 0.5326, 0.6516], ["Al", 0.3266, 0.1147, 0.921], ["O", 0.5363, 0.6572, 0.9017], ["Mg", 0.7382, 0.4075, 0.7342], ["O", 0.0353, 0.0251, 0.6525], ["O", 0.6879, 0.543, 0.6977], ["Mg", 0.2623, 0.2893, 0.9374], ["Al", 0.9918, 0.6981, 0.7365], ["O", 0.8041, 0.1479, 0.8409], ["O", 0.9569, 0.3287, 0.802], ["O", 0.9918, 0.6673, 0.9075], ["O", 0.6687, 0.8233, 0.6512], ["O", 0.3404, 0.2643, 0.8076], ["Al", 0.8794, 0.5308, 0.8445], ["O", 0.5047, 0.4854, 0.9591], ["Mg", 0.9832, 0.1755, 0.8243], ["Al", 0.0089, 0.4189, 0.7684], ["Al", 0.1931, 0.1662, 0.6756], ["O", 0.6777, 0.363, 0.6521], ["Al", 0.0695, 0.1238, 0.8794], ["O", 0.9664, 0.1721, 0.9003], ["O", 0.0812, 0.4744, 0.8936], ["O", 0.6215, 0.8766, 0.7978], ["Al", 0.2007, 0.4332, 0.8786], ["O", 0.6857, 0.6252, 0.8059], ["Mg", 0.8472, 0.2369, 0.8823], ["Al", 0.4857, 0.4752, 0.8962], ["Al", 0.6033, 0.1733, 0.7679], ["O", 0.246, 0.8269, 0.866], ["Al", 0.6461, 0.6126, 0.7307], ["Al", 0.1892, 0.9666, 0.7324], ["Al", 0.2139, 0.186, 0.7809], ["O", 0.1944, 0.8506, 0.6531], ["O", 0.9764, 0.0075, 0.9608], ["O", 0.5168, 0.8912, 0.8682], ["Al", 0.4184, 0.6817, 0.7148], ["O", 0.3399, 0.1656, 0.6518], ["O", 0.418, 0.559, 0.8018], ["Al", 0.8628, 0.9019, 0.7338], ["O", 0.0241, 0.5346, 0.9596], ["Al", 0.0267, 0.684, 0.9454], ["Al", 0.7916, 0.2854, 0.8203], ["Al", 0.8518, 0.8443, 0.9464], ["Al", 0.0414, 0.9493, 0.8193], ["Al", 0.5872, 0.4018, 0.9409], ["O", 0.2093, 0.9723, 0.8237], ["O", 0.7995, 0.6005, 0.7504], ["O", 0.195, 0.0045, 0.6946], ["O", 0.0555, 0.6263, 0.8478], ["Mg", 0.5181, 0.6709, 0.943], ["O", 0.6876, 0.1992, 0.9087], ["Mg", 0.3964, 0.1375, 0.8248], ["O", 0.005, 0.8737, 0.741], ["O", 0.3717, 0.9868, 0.9149], ["O", 0.2764, 0.1183, 0.753], ["O", 0.1391, 0.3347, 0.9586], ["Mg", 0.0104, 0.85, 0.6751], ["O", 0.8289, 0.677, 0.6532], ["O", 0.9914, 0.0107, 0.8498], ["Al", 0.6257, 0.8855, 0.7598], ["O", 0.1526, 0.2876, 0.8552], ["O", 0.5483, 0.2785, 0.7493], ["Mg", 0.8824, 0.0466, 0.6748], ["O", 0.3632, 0.6932, 0.9604], ["O", 0.5599, 0.674, 0.7008], ["O", 0.8328, 0.1611, 0.6508], ["O", 0.6471, 0.3067, 0.9609], ["O", 0.0663, 0.1742, 0.7001], ["O", 0.4882, 0.4883, 0.7467], ["O", 0.4697, 0.1215, 0.8615], ["O", 0.1963, 0.8112, 0.7404], ["O", 0.2448, 0.3263, 0.755], ["Al", 0.4069, 0.9593, 0.8779], ["O", 0.3067, 0.4252, 0.9075], ["Mg", 0.5018, 0.8351, 0.6604], ["Al", 0.3435, 0.018, 0.6693], ["O", 0.5157, 0.4459, 0.8592], ["O", 0.348, 0.301, 0.7009], ["Al", 0.1321, 0.661, 0.8852], ["O", 0.4709, 0.108, 0.6975], ["O", 0.8145, 0.0241, 0.7473], ["O", 0.1875, 0.1235, 0.9057], ["O", 0.6102, 0.7273, 0.8453], ["O", 0.9704, 0.7709, 0.8072], ["O", 0.3313, 0.571, 0.8587], ["Al", 0.1572, 0.3292, 0.7209], ["Al", 0.3374, 0.4934, 0.6673], ["O", 0.8412, 0.8597, 0.6957], ["O", 0.4315, 0.8339, 0.6997], ["O", 0.4812, 0.9954, 0.6497], ["O", 0.0478, 0.0805, 0.7948], ["Al", 0.6589, 0.157, 0.945], ["O", 0.8541, 0.8251, 0.9099], ["O", 0.6088, 0.1633, 0.8062], ["Al", 0.1742, 0.7956, 0.8295], ["Al", 0.6581, 0.5978, 0.8442], ["Al", 0.5799, 0.7075, 0.8069], ["O", 0.2737, 0.5089, 0.7038], ["O", 0.816, 0.3867, 0.6993], ["O", 0.2527, 0.7104, 0.9156]]}, "structure_after_r2scan": {"lattice_angstrom": [[9.567, 5.524, 0.0], [-9.567, 5.524, 0.0], [0.0, 0.0, 45.837]], "sites_fractional": [["Ga", 0.9955, 0.5001, 0.6127], ["Ga", 0.1701, 0.835, 0.6122], ["Ga", 0.0053, 0.004, 0.6124], ["Ga", 0.171, 0.3332, 0.6139], ["Ga", 0.3289, 0.6613, 0.6108], ["Ga", 0.3328, 0.1673, 0.6108], ["Ga", 0.5015, 0.5013, 0.6112], ["Ga", 0.6713, 0.8336, 0.6104], ["Ga", 0.4991, 0.0017, 0.6108], ["Ga", 0.6677, 0.3375, 0.6118], ["Ga", 0.8324, 0.6659, 0.6124], ["Ga", 0.8346, 0.1671, 0.6124], ["N", 0.1655, 0.6666, 0.5982], ["N", 0.3324, 0.0012, 0.5971], ["N", 0.1682, 0.169, 0.5976], ["N", 0.3338, 0.4988, 0.5977], ["N", 0.4995, 0.8316, 0.5985], ["N", 0.4995, 0.3338, 0.5979], ["N", 0.6681, 0.6657, 0.5973], ["N", 0.8375, 0.0013, 0.5978], ["N", 0.6673, 0.1693, 0.5982], ["N", 0.8325, 0.5018, 0.5973], ["N", 0.0011, 0.8335, 0.5992], ["N", 0.0047, 0.3365, 0.5996], ["Ga", 0.1661, 0.6666, 0.5556], ["Ga", 0.3329, 0.0001, 0.5551], ["Ga", 0.1667, 0.1673, 0.5554], ["Ga", 0.333, 0.4992, 0.5554], ["Ga", 0.4998, 0.833, 0.5556], ["Ga", 0.5002, 0.3334, 0.5554], ["Ga", 0.6671, 0.6663, 0.5552], ["Ga", 0.8344, 0.0006, 0.5555], ["Ga", 0.6671, 0.1674, 0.5557], ["Ga", 0.8333, 0.5004, 0.5553], ["Ga", 1.0, 0.8333, 0.5561], ["Ga", 0.0013, 0.3341, 0.5565], ["N", 0.0, 0.5, 0.5415], ["N", 0.1667, 0.8333, 0.5415], ["N", 0.0, 0.0, 0.5415], ["N", 0.1667, 0.3333, 0.5415], ["N", 0.3333, 0.6667, 0.5415], ["N", 0.3333, 0.1667, 0.5415], ["N", 0.5, 0.5, 0.5415], ["N", 0.6667, 0.8333, 0.5415], ["N", 0.5, 0.0, 0.5415], ["N", 0.6667, 0.3333, 0.5415], ["N", 0.8333, 0.6667, 0.5415], ["N", 0.8333, 0.1667, 0.5415], ["Ga", 0.0, 0.5, 0.4988], ["Ga", 0.1667, 0.8333, 0.4988], ["Ga", 0.0, 0.0, 0.4988], ["Ga", 0.1667, 0.3333, 0.4988], ["Ga", 0.3333, 0.6667, 0.4988], ["Ga", 0.3333, 0.1667, 0.4988], ["Ga", 0.5, 0.5, 0.4988], ["Ga", 0.6667, 0.8333, 0.4988], ["Ga", 0.5, 0.0, 0.4988], ["Ga", 0.6667, 0.3333, 0.4988], ["Ga", 0.8333, 0.6667, 0.4988], ["Ga", 0.8333, 0.1667, 0.4988], ["N", 0.1667, 0.6667, 0.4848], ["N", 0.3333, 1.0, 0.4848], ["N", 0.1667, 0.1667, 0.4848], ["N", 0.3333, 0.5, 0.4848], ["N", 0.5, 0.8333, 0.4848], ["N", 0.5, 0.3333, 0.4848], ["N", 0.6667, 0.6667, 0.4848], ["N", 0.8333, 1.0, 0.4848], ["N", 0.6667, 0.1667, 0.4848], ["N", 0.8333, 0.5, 0.4848], ["N", 0.0, 0.8333, 0.4848], ["N", 1.0, 0.3333, 0.4848], ["Ga", 0.1667, 0.6667, 0.4421], ["Ga", 0.3333, 1.0, 0.4421], ["Ga", 0.1667, 0.1667, 0.4421], ["Ga", 0.3333, 0.5, 0.4421], ["Ga", 0.5, 0.8333, 0.4421], ["Ga", 0.5, 0.3333, 0.4421], ["Ga", 0.6667, 0.6667, 0.4421], ["Ga", 0.8333, 1.0, 0.4421], ["Ga", 0.6667, 0.1667, 0.4421], ["Ga", 0.8333, 0.5, 0.4421], ["Ga", 0.0, 0.8333, 0.4421], ["Ga", 1.0, 0.3333, 0.4421], ["N", 0.0, 0.5, 0.4282], ["N", 0.1667, 0.8333, 0.4282], ["N", 0.0, 0.0, 0.4282], ["N", 0.1667, 0.3333, 0.4282], ["N", 0.3333, 0.6667, 0.4282], ["N", 0.3333, 0.1667, 0.4282], ["N", 0.5, 0.5, 0.4282], ["N", 0.6667, 0.8333, 0.4282], ["N", 0.5, 0.0, 0.4282], ["N", 0.6667, 0.3333, 0.4282], ["N", 0.8333, 0.6667, 0.4282], ["N", 0.8333, 0.1667, 0.4282], ["Ga", 0.0, 0.5, 0.3855], ["Ga", 0.1667, 0.8333, 0.3855], ["Ga", 0.0, 0.0, 0.3855], ["Ga", 0.1667, 0.3333, 0.3855], ["Ga", 0.3333, 0.6667, 0.3855], ["Ga", 0.3333, 0.1667, 0.3855], ["Ga", 0.5, 0.5, 0.3855], ["Ga", 0.6667, 0.8333, 0.3855], ["Ga", 0.5, 0.0, 0.3855], ["Ga", 0.6667, 0.3333, 0.3855], ["Ga", 0.8333, 0.6667, 0.3855], ["Ga", 0.8333, 0.1667, 0.3855], ["N", 0.1667, 0.6667, 0.3715], ["N", 0.3333, 1.0, 0.3715], ["N", 0.1667, 0.1667, 0.3715], ["N", 0.3333, 0.5, 0.3715], ["N", 0.5, 0.8333, 0.3715], ["N", 0.5, 0.3333, 0.3715], ["N", 0.6667, 0.6667, 0.3715], ["N", 0.8333, 1.0, 0.3715], ["N", 0.6667, 0.1667, 0.3715], ["N", 0.8333, 0.5, 0.3715], ["N", 0.0, 0.8333, 0.3715], ["N", 1.0, 0.3333, 0.3715], ["H", 0.3333, 1.0, 0.3493], ["H", 0.1667, 0.1667, 0.3493], ["H", 0.3333, 0.5, 0.3493], ["H", 0.5, 0.8333, 0.3493], ["H", 0.6667, 0.6667, 0.3493], ["H", 0.6667, 0.1667, 0.3493], ["H", 0.8333, 0.5, 0.3493], ["H", 0.0, 0.8333, 0.3493], ["H", 1.0, 0.3333, 0.3493], ["Ga", 0.0014, 0.5006, 0.9995], ["Ga", 0.1685, 0.8338, 0.001], ["Ga", 0.9994, 0.003, 0.0002], ["Ga", 0.1605, 0.3327, 0.9989], ["Ga", 0.3362, 0.669, 0.0003], ["Ga", 0.3295, 0.1625, 0.9979], ["Ga", 0.499, 0.4956, 0.0004], ["Ga", 0.6698, 0.8326, 0.0005], ["Ga", 0.4995, 0.9961, 0.0009], ["Ga", 0.6635, 0.3294, 0.0017], ["Ga", 0.8372, 0.6687, 0.001], ["Ga", 0.8274, 0.1647, 0.0016], ["N", 0.1686, 0.6667, 0.0146], ["N", 0.3341, 0.0006, 0.0137], ["N", 0.1669, 0.1689, 0.0132], ["N", 0.3317, 0.4981, 0.0129], ["N", 0.5037, 0.8329, 0.0146], ["N", 0.4956, 0.3284, 0.0139], ["N", 0.6671, 0.6626, 0.0142], ["N", 0.8323, 0.0004, 0.0149], ["N", 0.662, 0.1643, 0.0152], ["N", 0.8324, 0.4986, 0.0134], ["N", 0.0032, 0.8372, 0.0144], ["N", 0.9963, 0.333, 0.014], ["Ga", 0.1671, 0.6666, 0.0568], ["Ga", 0.3336, 0.0007, 0.0564], ["Ga", 0.167, 0.1672, 0.056], ["Ga", 0.3328, 0.4996, 0.0561], ["Ga", 0.5007, 0.8333, 0.0569], ["Ga", 0.4987, 0.3323, 0.0565], ["Ga", 0.6667, 0.6661, 0.0567], ["Ga", 0.8332, 0.9999, 0.0569], ["Ga", 0.666, 0.1661, 0.0573], ["Ga", 0.8336, 0.5, 0.0565], ["Ga", 0.0008, 0.8345, 0.0568], ["Ga", 0.9999, 0.3336, 0.0565], ["N", 0.0, 0.5, 0.0706], ["N", 0.1667, 0.8333, 0.0706], ["N", 0.0, 0.0, 0.0706], ["N", 0.1667, 0.3333, 0.0706], ["N", 0.3333, 0.6667, 0.0706], ["N", 0.3333, 0.1667, 0.0706], ["N", 0.5, 0.5, 0.0706], ["N", 0.6667, 0.8333, 0.0706], ["N", 0.5, 0.0, 0.0706], ["N", 0.6667, 0.3333, 0.0706], ["N", 0.8333, 0.6667, 0.0706], ["N", 0.8333, 0.1667, 0.0706], ["Ga", 0.0, 0.5, 0.1133], ["Ga", 0.1667, 0.8333, 0.1133], ["Ga", 0.0, 0.0, 0.1133], ["Ga", 0.1667, 0.3333, 0.1133], ["Ga", 0.3333, 0.6667, 0.1133], ["Ga", 0.3333, 0.1667, 0.1133], ["Ga", 0.5, 0.5, 0.1133], ["Ga", 0.6667, 0.8333, 0.1133], ["Ga", 0.5, 0.0, 0.1133], ["Ga", 0.6667, 0.3333, 0.1133], ["Ga", 0.8333, 0.6667, 0.1133], ["Ga", 0.8333, 0.1667, 0.1133], ["N", 0.1667, 0.6667, 0.1273], ["N", 0.3333, 1.0, 0.1273], ["N", 0.1667, 0.1667, 0.1273], ["N", 0.3333, 0.5, 0.1273], ["N", 0.5, 0.8333, 0.1273], ["N", 0.5, 0.3333, 0.1273], ["N", 0.6667, 0.6667, 0.1273], ["N", 0.8333, 1.0, 0.1273], ["N", 0.6667, 0.1667, 0.1273], ["N", 0.8333, 0.5, 0.1273], ["N", 0.0, 0.8333, 0.1273], ["N", 1.0, 0.3333, 0.1273], ["Ga", 0.1667, 0.6667, 0.17], ["Ga", 0.3333, 1.0, 0.17], ["Ga", 0.1667, 0.1667, 0.17], ["Ga", 0.3333, 0.5, 0.17], ["Ga", 0.5, 0.8333, 0.17], ["Ga", 0.5, 0.3333, 0.17], ["Ga", 0.6667, 0.6667, 0.17], ["Ga", 0.8333, 1.0, 0.17], ["Ga", 0.6667, 0.1667, 0.17], ["Ga", 0.8333, 0.5, 0.17], ["Ga", 0.0, 0.8333, 0.17], ["Ga", 1.0, 0.3333, 0.17], ["N", 0.0, 0.5, 0.1839], ["N", 0.1667, 0.8333, 0.1839], ["N", 0.0, 0.0, 0.1839], ["N", 0.1667, 0.3333, 0.1839], ["N", 0.3333, 0.6667, 0.1839], ["N", 0.3333, 0.1667, 0.1839], ["N", 0.5, 0.5, 0.1839], ["N", 0.6667, 0.8333, 0.1839], ["N", 0.5, 0.0, 0.1839], ["N", 0.6667, 0.3333, 0.1839], ["N", 0.8333, 0.6667, 0.1839], ["N", 0.8333, 0.1667, 0.1839], ["Ga", 0.0, 0.5, 0.2266], ["Ga", 0.1667, 0.8333, 0.2266], ["Ga", 0.0, 0.0, 0.2266], ["Ga", 0.1667, 0.3333, 0.2266], ["Ga", 0.3333, 0.6667, 0.2266], ["Ga", 0.3333, 0.1667, 0.2266], ["Ga", 0.5, 0.5, 0.2266], ["Ga", 0.6667, 0.8333, 0.2266], ["Ga", 0.5, 0.0, 0.2266], ["Ga", 0.6667, 0.3333, 0.2266], ["Ga", 0.8333, 0.6667, 0.2266], ["Ga", 0.8333, 0.1667, 0.2266], ["N", 0.1667, 0.6667, 0.2406], ["N", 0.3333, 1.0, 0.2406], ["N", 0.1667, 0.1667, 0.2406], ["N", 0.3333, 0.5, 0.2406], ["N", 0.5, 0.8333, 0.2406], ["N", 0.5, 0.3333, 0.2406], ["N", 0.6667, 0.6667, 0.2406], ["N", 0.8333, 1.0, 0.2406], ["N", 0.6667, 0.1667, 0.2406], ["N", 0.8333, 0.5, 0.2406], ["N", 0.0, 0.8333, 0.2406], ["N", 1.0, 0.3333, 0.2406], ["H", 0.3333, 1.0, 0.2629], ["H", 0.1667, 0.1667, 0.2629], ["H", 0.3333, 0.5, 0.2629], ["H", 0.5, 0.8333, 0.2629], ["H", 0.6667, 0.6667, 0.2629], ["H", 0.6667, 0.1667, 0.2629], ["H", 0.8333, 0.5, 0.2629], ["H", 0.0, 0.8333, 0.2629], ["H", 1.0, 0.3333, 0.2629], ["O", 0.3118, 0.1593, 0.9578], ["O", 0.99, 0.3103, 0.7373], ["Mg", 0.5965, 0.2689, 0.8821], ["O", 0.504, 0.5088, 0.6519], ["O", 0.1871, 0.5235, 0.7669], ["O", 0.4304, 0.7075, 0.7515], ["Al", 0.8282, 0.6087, 0.7914], ["Al", 0.5215, 0.0068, 0.7127], ["Al", 0.8244, 0.6596, 0.8992], ["O", 0.6855, 0.8064, 0.9611], ["O", 0.7983, 0.4563, 0.8104], ["O", 0.7627, 0.2601, 0.7574], ["O", 0.9831, 0.6682, 0.6981], ["Al", 0.3466, 0.5153, 0.766], ["Mg", 0.1658, 0.5131, 0.9357], ["O", 0.8827, 0.7031, 0.9609], ["Mg", 0.508, 0.3422, 0.6741], ["Al", 0.335, 0.8389, 0.9415], ["O", 0.4994, 0.9896, 0.96], ["Al", 0.1922, 0.6889, 0.77], ["O", 0.5388, 0.9968, 0.7513], ["O", 0.4568, 0.2865, 0.9124], ["Al", 0.8177, 0.1684, 0.7339], ["O", 0.7033, 0.0847, 0.7037], ["O", 0.1799, 0.8222, 0.9604], ["Al", 0.3888, 0.2901, 0.738], ["O", 0.2503, 0.7614, 0.803], ["O", 0.6667, 0.5119, 0.9124], ["Mg", 0.7169, 0.2218, 0.6733], ["O", 0.7755, 0.3422, 0.8586], ["Mg", 0.1461, 0.6642, 0.6717], ["O", 0.7981, 0.6139, 0.8617], ["O", 0.2187, 0.3356, 0.6535], ["Mg", 0.6013, 0.9775, 0.8304], ["Mg", 0.3334, 0.4046, 0.832], ["O", 0.995, 0.5731, 0.7643], ["Al", 0.8384, 0.5215, 0.6746], ["O", 0.3159, 0.6385, 0.6521], ["Al", 0.6741, 0.6857, 0.6736], ["O", 0.7971, 0.1582, 0.9619], ["Mg", 0.9493, 0.1566, 0.9418], ["O", 0.6838, 0.7592, 0.7477], ["Al", 0.4713, 0.7061, 0.8701], ["O", 0.9797, 0.5284, 0.6514], ["Al", 0.3182, 0.1054, 0.9207], ["O", 0.5225, 0.6469, 0.9011], ["Mg", 0.7284, 0.3933, 0.7352], ["O", 0.0306, 0.0227, 0.6526], ["O", 0.6689, 0.5461, 0.6991], ["Mg", 0.2412, 0.2705, 0.9361], ["Al", 0.9811, 0.6879, 0.7366], ["O", 0.7853, 0.1295, 0.8406], ["O", 0.9413, 0.3135, 0.8025], ["O", 0.9795, 0.6554, 0.9079], ["O", 0.6671, 0.8216, 0.6504], ["O", 0.3246, 0.255, 0.8074], ["Al", 0.8664, 0.5139, 0.8459], ["O", 0.5018, 0.4826, 0.9595], ["Mg", 0.9665, 0.1598, 0.8244], ["Al", 0.9975, 0.408, 0.7696], ["Al", 0.1889, 0.1673, 0.6755], ["O", 0.6743, 0.3597, 0.652], ["Al", 0.0566, 0.1103, 0.8793], ["O", 0.9522, 0.1564, 0.9004], ["O", 0.0733, 0.4653, 0.8945], ["O", 0.6097, 0.8648, 0.7972], ["Al", 0.1883, 0.4211, 0.8786], ["O", 0.6829, 0.6209, 0.8058], ["Mg", 0.8271, 0.2125, 0.8819], ["Al", 0.4748, 0.4654, 0.8958], ["Al", 0.5854, 0.1622, 0.7685], ["O", 0.2216, 0.818, 0.8666], ["Al", 0.6416, 0.594, 0.7346], ["Al", 0.173, 0.9559, 0.7327], ["Al", 0.1988, 0.1766, 0.7806], ["O", 0.1854, 0.8455, 0.6531], ["O", 0.9709, 0.0038, 0.9605], ["O", 0.4945, 0.8753, 0.8669], ["Al", 0.3913, 0.6752, 0.7148], ["O", 0.3327, 0.1589, 0.6517], ["O", 0.4107, 0.55, 0.8012], ["Al", 0.8461, 0.8903, 0.7328], ["O", 0.0197, 0.5304, 0.9599], ["Al", 0.0217, 0.6784, 0.9453], ["Al", 0.7762, 0.2706, 0.8206], ["Al", 0.8475, 0.8395, 0.9461], ["Al", 0.0321, 0.9406, 0.8193], ["Al", 0.5766, 0.3936, 0.9407], ["O", 0.1994, 0.9646, 0.8233], ["O", 0.788, 0.5867, 0.7519], ["O", 0.1874, 0.9968, 0.6951], ["O", 0.0424, 0.6078, 0.8484], ["Mg", 0.5143, 0.6659, 0.9425], ["O", 0.6752, 0.1853, 0.9089], ["Mg", 0.3831, 0.1303, 0.8248], ["O", 0.9875, 0.8612, 0.7406], ["O", 0.363, 0.9776, 0.9148], ["O", 0.2621, 0.1092, 0.7528], ["O", 0.1296, 0.327, 0.9586], ["Mg", 0.0009, 0.8437, 0.6751], ["O", 0.8198, 0.6675, 0.6536], ["O", 0.9783, 0.9977, 0.8497], ["Al", 0.6081, 0.8733, 0.7592], ["O", 0.1375, 0.2742, 0.8556], ["O", 0.5348, 0.271, 0.7498], ["Mg", 0.8738, 0.0377, 0.6739], ["O", 0.3596, 0.6899, 0.9602], ["O", 0.5073, 0.6599, 0.6915], ["O", 0.825, 0.1567, 0.6513], ["O", 0.6383, 0.3002, 0.9609], ["O", 0.0578, 0.1693, 0.6999], ["O", 0.4737, 0.4794, 0.7465], ["O", 0.4536, 0.1092, 0.8616], ["O", 0.1792, 0.8004, 0.7422], ["O", 0.2302, 0.3175, 0.7547], ["Al", 0.3869, 0.9451, 0.8773], ["O", 0.2959, 0.4119, 0.9071], ["Mg", 0.4962, 0.822, 0.6632], ["Al", 0.3349, 0.0107, 0.6694], ["O", 0.5052, 0.437, 0.8588], ["O", 0.3419, 0.2972, 0.7005], ["Al", 0.1193, 0.6497, 0.8854], ["O", 0.4689, 0.1131, 0.6962], ["O", 0.7978, 0.01, 0.7478], ["O", 0.1771, 0.1103, 0.9053], ["O", 0.5983, 0.716, 0.845], ["O", 0.9678, 0.7583, 0.8089], ["O", 0.3178, 0.5573, 0.8583], ["Al", 0.1402, 0.3234, 0.7209], ["Al", 0.3494, 0.5027, 0.6699], ["O", 0.8243, 0.8513, 0.695], ["O", 0.4074, 0.8316, 0.7008], ["O", 0.4715, 0.982, 0.6503], ["O", 0.0332, 0.0677, 0.7944], ["Al", 0.6492, 0.1498, 0.9453], ["O", 0.8464, 0.8168, 0.9097], ["O", 0.5923, 0.152, 0.8067], ["Al", 0.1519, 0.7825, 0.8295], ["Al", 0.6489, 0.5883, 0.844], ["Al", 0.5719, 0.6977, 0.8066], ["O", 0.2502, 0.5006, 0.7049], ["O", 0.8029, 0.384, 0.6994], ["O", 0.2422, 0.703, 0.9157]]}, "definitions": "The barrier for holes is the channel's valence edge less the insulator's, and that for electrons is the insulator's conduction edge less the channel's. By our own rule, the glass's valence edge passes over one filled level for every 20 anions, which in oxides usually puts it 0.2 to 0.7 eV under the highest, and with nitrogen can put it further. Its conduction edge passes over up to as many empty levels that are spread over fewer than ten atoms.", "run_times": ["r²SCAN and HSE06 on the channel's crystal (4 atoms): 11 s on 16 vCPUs (Intel Xeon).", "melt, quench and vibrations of the glass with PET-MAD, 6 runs (127 atoms): 1,155 to 2,069 s each on 4 vCPUs (AMD EPYC, Intel Xeon).", "r²SCAN relaxation of the glass in the DFT code, 6 runs (127 atoms): 81 to 301 s each on 16 vCPUs (AMD EPYC, Intel Xeon).", "levels of the glass in the DFT code, once with HSE06 and twice with dielectric-dependent PBE0, 6 runs (127 atoms): 262 to 543 s each on 16 vCPUs (Intel Xeon).", "melt and quench of the insulator on the channel with PET-MAD, 10 runs (311 atoms): 880 to 2,045 s each on 16 vCPUs (AMD EPYC, Intel Xeon).", "r²SCAN relaxation of the stack in the DFT code, 10 runs (401 atoms): 300 to 602 s each on 16 vCPUs (AMD EPYC, Intel Xeon)."]}